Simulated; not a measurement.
{"formula": "Sc6HfZr3", "space_group": "P2_1/m", "property": "relaxed structure and formation energy", "method": {"name": "r²SCAN", "program": "dft", "known_error": "On alloys and other crystals with few anions or none in our tests, it missed measured formation enthalpies by 0.05 eV per atom and volumes by 1.5% on average. Its competing phases and elements may have used any of our builds. Put on one zero, their energies agreed within 0.13 meV per atom in nine of ten, but about one magnetic run in fifty ended in another state."}, "notes": ["A learned potential took the relaxation's first steps, and DFT finished it. No distortion of lower symmetry was looked for, except any that an order of spins or orbitals brings, so the crystal may be unstable against one.", "The values with spin–orbit coupling rest on a further run, with no atom moved and the spins started along c. All the others leave it out.", "The hull is built from a list of measured and predicted phases of these elements, in the same method. Most of those were relaxed by a learned potential and then loosely by DFT, which in a few left the potential's cell as it was.", "In our tests the cohesive energies of 22 transition metals missed by 0.4 eV per atom on average, and a compound carries its elements' errors in proportion.", "The states at the Fermi level are averaged over about 0.1 eV.", "A label such as Sc1 counts that element's sites, in the structure's order.", "The formation energy is relative to hcp Sc (ferromagnetic in r²SCAN, unlike the real metal; the moments lower that metal by about 40 meV per Sc atom), hcp Hf and ω-Zr (lower in r²SCAN than its usual form).", "Our list of phases has no other structure of this formula, so none was compared.", "r²SCAN can give a metal moments that are too large, or that the real one lacks, and can choose the wrong order."], "caution": "Some of these results are doubtful; see the notes after them.", "values": {"formation_energy_eV_per_atom": 0.048, "energy_above_hull_meV_per_atom": 60, "cohesive_energy_eV_per_atom": 4.71, "band_gap_eV": 0.0, "states_at_fermi_level_per_eV_per_atom": 1.12, "unenhanced_sommerfeld_coefficient_mJ_per_K2_per_mol_of_atoms": 2.65, "density_g_per_cm3": 5.03, "volume_Å3_per_atom": 23.85, "magnetic_order": "ferromagnetic", "kind_of_order_is_decided_in_this_method": false, "net_moment_μB_per_formula_unit": 1.87, "formation_energy_with_spin_orbit_eV_per_atom": 0.047, "band_gap_with_spin_orbit_eV": 0.0, "states_at_fermi_level_with_spin_orbit_per_eV_per_atom": 1.14, "dimensions_of_bonding": 3, "is_polar": false, "nearest_neighbours_Å": {"Sc–Zr": 2.87, "Sc–Hf": 3.03, "Sc–Sc": 3.14}, "neighbours": {"Sc1": "3 Zr (1 at 3.08 and 2 at 3.26 Å), 8 Sc at 3.20 to 3.56 Å and 2 Hf at 3.45 Å", "Sc2": "4 Zr (1 at 2.92, 1 at 2.93 and 2 at 3.20 Å), 1 Hf at 3.03 Å and 6 Sc (2 at 3.20, 2 at 3.21 and 2 at 3.25 Å)", "Sc3": "4 Zr (1 at 2.87, 1 at 3.04 and 2 at 3.31 Å), 5 Sc (1 at 3.14, 2 at 3.20 and 2 at 3.34 Å) and 2 Hf at 3.17 Å", "Sc4": "9 Sc at 3.14 to 3.55 Å, 2 Zr at 3.23 Å and 2 Hf at 3.29 Å", "Sc5": "5 Zr (1 at 3.10, 2 at 3.29 and 2 at 3.33 Å) and 8 Sc at 3.20 to 3.39 Å", "Sc6": "3 Zr (1 at 3.04 and 2 at 3.21 Å), 1 Hf at 3.17 Å and 8 Sc at 3.20 to 3.39 Å [anticuboctahedron]", "Hf": "8 Sc at 3.03 to 3.45 Å, 2 Hf at 3.20 Å and 2 Zr at 3.21 Å [anticuboctahedron]", "Zr1": "9 Sc at 2.93 to 3.29 Å and 2 Zr at 3.20 Å", "Zr2": "7 Sc at 2.87 to 3.33 Å and 4 Zr (2 at 3.20 and 2 at 3.23 Å)", "Zr3": "5 Sc (1 at 3.04, 2 at 3.20 and 2 at 3.31 Å), 6 Zr (2 at 3.20, 2 at 3.23 and 2 at 3.59 Å) and 2 Hf at 3.21 Å"}, "lowest_mixture_of_other_formulas": [{"formula": "Sc", "share_of_atoms": 0.588}, {"formula": "HfZr2", "space_group": "P6/mmm", "share_of_atoms": 0.3, "formation_energy_eV_per_atom": -0.03, "structure_is_from": "OQMD"}, {"formula": "ScZr8", "space_group": "P6/mmm", "share_of_atoms": 0.113, "formation_energy_eV_per_atom": -0.02, "structure_is_by_analogy": true}], "energy_above_that_mixture_meV_per_atom": 60}, "structure": {"cell": {"a": 10.168, "b": 3.199, "c": 15.523, "beta": 109.17}, "sites": [["Sc", "2e", 0.0421, 0.25, 0.1083], ["Sc", "2e", 0.1498, 0.25, 0.7987], ["Sc", "2e", 0.247, 0.25, 0.5036], ["Sc", "2e", 0.4544, 0.25, 0.392], ["Sc", "2e", 0.5623, 0.25, 0.1015], ["Sc", "2e", 0.6572, 0.25, 0.8114], ["Hf", "2e", 0.8445, 0.25, 0.6832], ["Zr", "2e", 0.2449, 0.25, 0.9985], ["Zr", "2e", 0.3492, 0.25, 0.6995], ["Zr", "2e", 0.9399, 0.25, 0.3904]], "relaxed_in": "r²SCAN", "before_relaxation": {"source": "a calculated one from the Alexandria database", "space_group": "P2_1/m", "cell": {"a": 10.097, "b": 3.201, "c": 15.436, "beta": 109.03}, "sites": [["Sc", "2e", 0.0415, 0.25, 0.1048], ["Sc", "2e", 0.149, 0.25, 0.799], ["Sc", "2e", 0.249, 0.25, 0.5034], ["Sc", "2e", 0.4546, 0.25, 0.3905], ["Sc", "2e", 0.5603, 0.25, 0.1003], ["Sc", "2e", 0.6604, 0.25, 0.8144], ["Hf", "2e", 0.8438, 0.25, 0.6821], ["Zr", "2e", 0.2449, 0.25, 0.997], ["Zr", "2e", 0.351, 0.25, 0.7004], ["Zr", "2e", 0.9385, 0.25, 0.3917]]}}, "notes_on_the_results": {"notes": ["The magnetic order is undecided, since the lowest states are too close to rank with confidence."]}, "run_times": {"relaxation_and_ground_state": ["The learned potential PET-MAD, first guess at the structure, which DFT may not use (20 atoms): 19 s on 4 vCPUs (Intel Xeon).", "r²SCAN single point (20 atoms, 24 k-points, spin-polarised): 58 s on 4 vCPUs (AMD EPYC).", "r²SCAN single point, 43 runs: from 5 s (20 atoms, 72 k-points, light settings) to 3.8 min (40 atoms, 120 k-points, spin-polarised) on 16 vCPUs, summing to 55 min.", "r²SCAN relaxation, 6 runs (spin-polarised): from 63 s (20 atoms, 84 k-points, 6 steps) to 36 min (40 atoms, 120 k-points, 11 steps) on 16 vCPUs, summing to 77 min.", "r²SCAN single point, 2 runs (40 atoms, 36 k-points, spin-polarised, light settings): 4.4 to 5.1 min each on 16 vCPUs (AMD EPYC).", "r²SCAN single point with band energies (20 atoms, 240 k-points, bands at 180 k-points, spin-polarised): 2.0 min on 16 vCPUs (AMD EPYC).", "r²SCAN single point with density of states (20 atoms, 36 k-points, 288-point k-mesh for the density of states, spin-polarised): 73 s on 16 vCPUs (Intel Xeon).", "r²SCAN+SOC single point with density of states (20 atoms, 36 k-points, 288-point k-mesh for the density of states): 3.9 min on 16 vCPUs (Intel Xeon).", "Together these used 40 vCPU-hours."]}}